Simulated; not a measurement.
{"formula": "Ag3Br4", "space_group": "I4_1/amd", "property": "electric field gradients and quadrupole couplings", "method": {"name": "r²SCAN+rVV10", "program": "dft", "known_error": "In our tests on 74 crystals, 83 quadrupole couplings of various elements lay typically 10% from the measured ones, and within 25% four times in five, though small ones can be far off."}, "notes": ["The gradients are for atoms at rest. Vzz is the tensor's principal value of largest size. A coupling is the size of eQVzz/h, for the isotope's tabulated quadrupole moment Q (Stone, IAEA, INDC(NDS)-0833, 2021). A site's number counts its element's sites in the structure's order."], "caution": "Some of these results are doubtful; see the notes after them.", "structure": {"origin_choice": 2, "cell": {"a": 7.735, "c": 12.714}, "sites": [["Ag", "4a", 0, 0.75, 0.125], ["Ag", "8d", 0, 0, 0.5], ["Br", "16h", 0, 0.0069, 0.2608]], "relaxed_in": "r²SCAN+rVV10", "starting_structure": "a calculated one from the Open Quantum Materials Database"}, "values": {"sites": {"Ag1": {"Vzz_1e21_V_per_m2": -1.62, "asymmetry": 0.0}, "Ag2": {"Vzz_1e21_V_per_m2": 1.77, "asymmetry": 0.48}, "Br": {"Vzz_1e21_V_per_m2": -15.7, "asymmetry": 0.63, "Vzz_axis": "at 70° to its shortest bond (to Ag)", "isotope": "79Br", "quadrupole_coupling_size_MHz": 118, "highest_NQR_line_MHz": 62.5}}}, "ground_state": {"method": "r²SCAN+rVV10", "program": "dft", "energy_above_hull_meV_per_atom": 32, "magnetic_order": "none"}, "notes_on_the_results": {"notes": ["By Löwdin's projections, Br's p orbital along the axis of Vzz holds 1.91 electrons, and the two across it 1.79 each on average. These counts move charge from anions to cations, so they compare only between sites with like neighbours, and to about 0.03 electron. In our tests an imbalance of under 0.2 electron followed the gradient poorly.", "At Ag1 and Ag2, a coarser mesh of k-points may change the gradient by up to a quarter, or by 0.04 × 10²¹ V/m² where it is small.", "The remaining notes are on the crystal's structure and ground state.", "The crystal's relaxation began in space group Imma with 14 atoms in the primitive cell, and ended within 0.03 Å of the higher symmetry of space group I4_1/amd.", "The crystal lies 32 meV per atom above another structure of this formula, one built by analogy with a form of Ag₃Br₂F₂, in space group C2/m.", "By the formula's charges, there are holes on its Ag or its anions, which r²SCAN+rVV10 may spread too far. So the real crystal may have moments or a gap, as most other salts with such holes do in our calculations."]}, "run_times": {"this_property": ["r²SCAN+rVV10 single point with electric field gradients, 2 runs (14 atoms): 15 s (576 k-points) and 21 s (245 k-points) on 16 vCPUs.", "r²SCAN+rVV10 single point (14 atoms, 245 k-points, spin-polarised): 2.1 min on 16 vCPUs (Intel Xeon).", "Together these used 43 vCPU-minutes."]}}